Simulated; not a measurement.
{"formula": "Ta3Pt2N", "space_group": "P4_132", "property": "plasma frequency and Fermi velocity", "method": {"name": "r²SCAN", "program": "The DFT code and BoltzTraP2 26.3.1", "known_error": "In our tests on 28 metals, its plasma frequencies missed the measured ones by 13% in the median and were mostly too high, most of all in the magnets Fe and FeSn, at 1.7 and 2.6 times the measured."}, "notes": ["BoltzTraP2 interpolated the bands from 408 irreducible k-points. The sums over the Fermi surface are at 300 K, without spin–orbit coupling. The plasma frequency is Drude's, unscreened. All electrons are taken to have one mean free path λ, which isn't calculated. Correlations that make electrons heavier are left out."], "structure": {"cell": {"a": 7.01}, "sites": [["Ta", "12d", 0.125, 0.2028, 0.4528], ["Pt", "8c", 0.0584, 0.0584, 0.0584], ["N", "4a", 0.375, 0.375, 0.375]], "relaxed_in": "r²SCAN", "starting_structure": "a calculated one from the Alexandria database"}, "values": {"plasma_frequency_eV": 2.17, "rms_fermi_velocity_1e5_m_per_s": 2.13, "resistivity_times_mean_free_path_1e-16_ohm_m2": 24.6}, "ground_state": {"method": "r²SCAN", "program": "dft", "energy_above_hull_meV_per_atom": 37, "magnetic_order": "none"}, "notes_on_the_results": {"notes": ["On their own k-mesh, these sums have 0.57 states per eV and atom at the Fermi level."]}, "run_times": {"this_property": ["r²SCAN single point with band energies, 9 runs (24 atoms, 128 k-points): from 16 s (bands at 19 k-points) to 3.7 min (bands at 320 k-points) on 16 vCPUs (Intel Xeon), summing to 17 min.", "BoltzTraP2, band interpolation and Boltzmann transport, 5 runs (24 atoms, 14 bands): from 3 s (19 irreducible k-points) to 7 s (408 irreducible k-points) on 4 vCPUs (AMD EPYC), summing to 20 s.", "Together these used 4.6 vCPU-hours."]}}